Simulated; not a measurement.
{"step": "MoF5* → MoF4* + F*", "face": "hexagonal MoSi₂(10-11)", "about": "Part of a network of reactions for the thermal atomic layer deposition of MoSi2 on itself. The slab was cut from the crystal at rev-vdW-DF2's lattice (a = 4.612, c = 6.600 Å), and is 6.8 Å thick, with its lowest 45% of atoms held and Si outermost. In rev-vdW-DF2 it had the lowest surface energy, by only 0.7%, of 24 endings of 6 low-index faces that aren't polar, each in its smallest cell, at chemical potentials midway between those of the film's equilibria with its two neighbouring solids. In rev-vdW-DF2's tests of this slab with Cl, CO and an adatom, a finer k-mesh than the energies' moved an energy of adsorption by up to 0.02 eV (1.5%), a wider cell (where the site was the same) by 0.02 eV (1.3%), and more held layers by 0.03 eV (2.0%), where the percentages are of those energies' mean size. The solid MoSi2 of a cycle's reactions is the usual form, against which this one's static energy is +0.028 eV an atom in rev-vdW-DF2. The film is taken to be this form of the crystal, though it may grow in another, or be amorphous.", "method": "Plane-wave PAW DFT in our DFT code. rev-vdW-DF2 made the structures and vibrations, from starts that learned potentials proposed, and r²SCAN+rVV10, optB88-vdW and RPBE are single points on those structures. optB88-vdW is close kin to rev-vdW-DF2, so their agreement shows little, and RPBE has no dispersion, so it binds large fragments too weakly. A star marks what is adsorbed. Each fragment is alone in its cell on a clean face, where a film that grows is crowded and rough. Energies are electronic, with no zero-point energy unless they say so. The slab is Mo18Si42, with its lowest 27 atoms held, in a cell of 1.07 nm² by 22.5 Å, with a dipole correction. Its k-mesh is 2×2 shifted for structures and 3×3 for energies, which are extrapolated from a Gaussian smearing of 0.2 eV. Each energy had a search for lower electronic states. rev-vdW-DF2's also tested for a magnet, and the other methods have spin only where it found one. Wavenumbers are with the slab held still, so by the reduced mass the stretch of a bond to one of its atoms is too low, by up to about half where that atom is much the lighter. Reactants and products are each at their lowest found, and apart, from runs that aren't among those timed here. For a metal complex that any cycle doses, a whole silane, H2, O2, O3 and N2O, that is only among the forms in which it lands from the gas. Free molecules and solids were relaxed in rev-vdW-DF2 too, in cells and meshes of their own, and each method has one cutoff for them and the slab. Atoms count as bonded within 1.22 times the sum of their covalent radii plus 0.1 Å, and hollows of different stacking aren't told apart.", "search": "The learned potential PET-MAD began 18 scans and 40 guesses with the bonds half made, and refined the lowest, which it also tried at 24 other places. Another learned potential climbed from 32 copies of the lowest tops. DFT tried 3 of the lowest paths, and a lower one may exist. Moves between sites and conformers are taken to be faster than the step. One calculator jumped between all these structures, which is the likely cause of any warning on its trajectory's energy.", "known_errors": ["Against 15 barriers of small molecules on Ru, Rh, Ir and NiAl, derived from measurements (three are those of functionals that match molecular beams, one of them RPBE), the mean absolute error was 0.41 eV (46% of the mean size) in rev-vdW-DF2, 0.50 (55%) in r²SCAN+rVV10, 0.35 (39%) in optB88-vdW and 0.16 (18%) in RPBE. On average rev-vdW-DF2 put the 7 from the gas 0.56 eV (77%) too low, the 5 splittings on the surface 0.29 eV (31%) too low and the 3 recombinations 0.28 eV (22%) too high. In rev-vdW-DF2, 29 differences between them of over 0.2 eV (0.87 on average) were 58% off, and 86% had the right sign. So rev-vdW-DF2 missed our pass mark (0.2 eV and 25%, with differences under 50% off and 85% right in sign). RPBE met it. Trends between faces are barely tested. No measured case had a halogen, a precursor or a large ligand, or was on Mo or a silicide.", "In all 26 whole reactions that were checked against tabulated enthalpies (of metal halides, carbonyls and RuO₄), all four methods put the way from the gaseous precursor to the film too far uphill, by a mean 1.6 to 1.9 eV a molecule (47% to 57% of the mean size). Their spread doesn't show this error, and how it's shared among the steps is unknown.", "A random 162 steps were searched again on PET-MAD alone, about three times as hard and from another seed. In rev-vdW-DF2 its top was over 0.1 eV lower (about 14% of a typical barrier) in 24, and that much higher in 11. Only 10 of the lower ones were converged saddles that lead to the products, and those were at most 0.5 eV lower.", "As a test of the program alone, VASP made r²SCAN+rVV10 single points on the same structures for 1099 steps of smaller fragments without spin. Its barriers differed from our DFT code's by a mean 0.004 eV (0.6% of their mean size), and by at most 0.03."], "outcome": "The top is a saddle that was converged on DFT's forces, with a negative curvature along its mode. DFT relaxations from its two sides gave the structures before and after it. Those could stop at 0.05 eV/Å, so either may be a shelf and no true minimum.", "top_above_the_reactants_eV": {"rev-vdW-DF2": 0.13, "r²SCAN+rVV10": 0.28, "optB88-vdW": 0.16, "RPBE": 0.1, "range": "0.18 eV, 107% of their mean size (0.15 eV without RPBE)"}, "top_above_the_free_molecule_eV": {"rev-vdW-DF2": -2.2, "r²SCAN+rVV10": -2.68, "optB88-vdW": -2.3, "RPBE": -0.84, "range": "1.84 eV, 92% of their mean size (0.48 eV without RPBE)", "signs": "agree"}, "reaction_energy_eV": {"rev-vdW-DF2": -0.59, "r²SCAN+rVV10": -0.36, "optB88-vdW": -0.57, "RPBE": -0.58, "range": "0.23 eV, 44% of their mean size (0.23 eV without RPBE)", "signs": "agree"}, "rates": {"about": "By transition-state theory, at kT/h over the highest in free energy of the top and the two sides, with no tunnelling, diffusion or count of equivalent paths. Where two fragments meet, a constant is per site, and is to be multiplied by both coverages. The adsorbate's atoms vibrate harmonically on a rigid slab, with imaginary modes and those under 50 cm⁻¹ raised to that, which understates the entropy of what is loosely bound.", "°C": [200, 300, 400], "forward": {"rev-vdW-DF2_zero_point_change_to_the_top_eV": -0.01, "rev-vdW-DF2_prefactor_over_the_top_at_300_°C_per_s": "5.7e+12", "log10_rate_constant_per_s": {"rev-vdW-DF2": [11.4, 11.7, 11.8], "r²SCAN+rVV10": [9.9, 10.4, 10.8], "optB88-vdW": [11.1, 11.4, 11.6], "RPBE": [11.8, 12.0, 12.1], "range": [1.9, 1.6, 1.3], "range_without_RPBE": [1.5, 1.3, 1.0]}}, "backward": {"rev-vdW-DF2_zero_point_change_to_the_top_eV": -0.01, "rev-vdW-DF2_prefactor_over_the_top_at_300_°C_per_s": "4.2e+12", "log10_rate_constant_per_s": {"rev-vdW-DF2": [5.0, 6.3, 7.3], "r²SCAN+rVV10": [5.9, 7.1, 7.9], "optB88-vdW": [5.0, 6.3, 7.3], "RPBE": [5.6, 6.8, 7.7], "range": [0.9, 0.8, 0.6], "range_without_RPBE": [0.9, 0.8, 0.6]}}, "from_the_gas": {"about": "Of an ideal gas that is trapped at every collision, and then either leaves or takes this step, on 15 sites a nm².", "collisions_per_site_and_s_at_10_Pa": [5800.0, 5300.0, 4900.0], "log10_chance_per_collision": {"rev-vdW-DF2": [0.0, 0.0, 0.0], "r²SCAN+rVV10": [0.0, 0.0, 0.0], "optB88-vdW": [0.0, 0.0, 0.0], "RPBE": [0.0, -0.1, -0.5], "range": [0.0, 0.1, 0.5], "range_without_RPBE": [0.0, 0.0, 0.0]}}}, "in_rev-vdW-DF2": {"apart": {"MoF5*": "Mo to 2 Mo and 2 Si; F to 1 Si (×3); F to 1 Mo", "MoF4*": "Mo to 2 Mo and 1 Si; F to 1 Si (×3)", "F*": "F to 1 Si"}, "along_the_path": {"before": {"eV_against_the_top_on_the_structures_mesh": -0.07, "parting_Mo1–F4_Å": 2.27, "bonded": "Mo to 1 Mo and 3 Si; F to 1 Si (×3); F to 1 Mo"}, "top": {"eV_against_the_top_on_the_structures_mesh": 0.0, "parting_Mo1–F4_Å": 2.54, "bonded": "Mo to 1 Mo and 3 Si; F to 1 Si (×3); F to 1 Mo"}, "after": {"eV_against_the_top_on_the_structures_mesh": -0.84, "parting_Mo1–F4_Å": 3.42, "bonded": "Mo to 2 Mo and 3 Si; F to 1 Si (×3); F to 1 Mo"}}, "at_the_top": {"bonds_to_the_slab_Å": {"Mo1–Si(s)": [2.46, 2.5, 2.58], "Mo1–Mo(s)": [2.91], "F2–Si(s)": [1.7], "F3–Mo(s)": [2.19], "F4–Si(s)": [1.68], "F5–Si(s)": [1.7]}, "own_bonds_Å": {"Mo1–F2": 2.33, "Mo1–F3": 2.07, "Mo1–F4": 2.54, "Mo1–F5": 2.32, "Mo1–F6": 1.88}, "bader_charge_e": -2.46, "bader_charges_e": {"Mo1": 1.31, "F2": -0.82, "F3": -0.69, "F4": -0.86, "F5": -0.82, "F6": -0.58}, "work_function_eV": {"clean": 5.07, "with_it": 5.63}, "d_band_centre_of_the_bonded_atoms_when_clean_eV": -0.1, "largest_move_of_a_slab_atom_Å": 1.19, "wavenumbers_cm-1": "145i 86 100 114 147 162 170 191 196 212 223 241 314 414 504 520 526 635", "structure_Å": "Mo1 0.00 0.00 0.99; F2 -2.18 -0.59 1.58; F3 2.03 0.31 0.77; F4 0.00 2.48 1.52; F5 0.15 -2.21 1.67; F6 0.21 0.22 2.84; Mo(s) 1.83 -0.72 -1.15; Si(s) 0.01 1.15 -1.23; Si(s) -2.25 0.07 0.01; Si(s) 0.12 -2.37 -0.03; Si(s) 0.74 3.16 0.18"}}, "notes": ["Past the top further bonds part, to give MoF3* + 2 F*, so the path doesn't end at the equation's products, and any backward rate follows only from detailed balance."], "doubts": ["Some of these results are doubtful; see the notes after them."], "notes_on_the_results": {"doubts": ["MoF5* moves an atom of the slab by 1.09 Å, so it doesn't simply lie on the face as that was cut.", "MoF4* moves an atom of the slab by 0.98 Å, so it doesn't simply lie on the face as that was cut.", "The top moves an atom of the slab by 1.19 Å, so it doesn't simply lie on the face as that was cut.", "On PET-MAD the molecule broke as it landed in 20 of 112 tries, so it probably also has a faster way to split than this one."]}, "run_times": ["a search for a fragment's poses with the learned potential PET-MAD (66 atoms): 1,379 s on 16 vCPUs (Intel Xeon).", "a search for a step's saddles with the learned potential PET-MAD (66 atoms): 672 s on 16 vCPUs (Intel Xeon).", "rev-vdW-DF2 search for a saddle and its ends in our DFT code, with the learned potential PET-MAD choosing the steps (66 atoms): 771 s on 16 vCPUs (AMD EPYC).", "rev-vdW-DF2 relaxation of a slab in our DFT code (60 atoms): 35 s on 16 vCPUs (Intel Xeon).", "rev-vdW-DF2 single point on a slab in our DFT code, with a search for lower electronic states, 3 runs (60 to 66 atoms): 17 to 202 s each on 16 vCPUs (AMD EPYC).", "r²SCAN+rVV10 single point on a slab in our DFT code, with a search for lower electronic states, 2 runs (60 to 66 atoms): 61 to 95 s each on 16 vCPUs (AMD EPYC, Intel Xeon).", "optB88-vdW single point on a slab in our DFT code, with a search for lower electronic states, 2 runs (60 to 66 atoms): 28 to 101 s each on 16 vCPUs (AMD EPYC, Intel Xeon).", "RPBE single point on a slab in our DFT code, with a search for lower electronic states, 2 runs (60 to 66 atoms): 14 to 34 s each on 16 vCPUs (AMD EPYC, Intel Xeon).", "searches for saddles and their ends with a learned potential, and not DFT (66 atoms): 30 s on one shared H100.", "rev-vdW-DF2 force constants of an adsorbate by finite differences in our DFT code (66 atoms): 245 s on 16 vCPUs (AMD EPYC)."]}